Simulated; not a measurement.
{"formula": "Co2MnAl", "space_group": "Fm-3m", "property": "vacancy", "of": {"defect": "Co vacancy", "charge": 0}, "method": {"name": "r²SCAN supercell, relaxed in a fixed cell", "program": "dft", "known_error": "In 25 pure metals the vacancy's energy was 0.3 eV from the measured one on average and up to 1.1 eV off; no alloy or metallic compound was checked, and of magnetic compounds only two oxides, whose O vacancies were 0.3 and 0.9 eV too high."}, "notes": ["It is in a ferromagnetic supercell of 64 atoms that repeats every 9.8 Å.", "In the compound the chemical potential of Co is at most its element's, and wherever it is lower, the vacancy costs less by as much.", "The remaining notes are on the crystal's structure and ground state.", "r²SCAN puts the magnetic metals Cr, Fe and Co too low in energy beside many of their compounds, so one that has been made can seem unstable, most of all where that element is among its competing phases.", "r²SCAN can give a metal moments that are too large, or that the real one lacks, and can choose the wrong order."], "structure": {"cell": {"a": 5.661}, "sites": [["Co", "8c", 0.25, 0.25, 0.25], ["Mn", "4a", 0, 0, 0], ["Al", "4b", 0.5, 0.5, 0.5]], "relaxed_in": "r²SCAN", "starting_structure": "a calculated one from the Materials Project"}, "values": {"formation_energy_with_its_atom_put_in_its_element_eV": 1.73, "the_same_with_no_atom_moved_eV": 1.79, "element_as": "ferromagnetic fcc Co (space group Fm-3m, lower in r²SCAN than its usual form)", "change_of_net_moment_muB": 2.0}, "ground_state": {"method": "r²SCAN", "program": "dft", "energy_above_hull_meV_per_atom": 8, "magnetic_order": "ferromagnetic"}, "notes_on_the_results": {"notes": ["Relaxing moves the nearest atoms: 4 Mn by under 0.01 Å on average; 4 Al by 0.04 Å inwards on average; 6 Co by 0.03 Å outwards on average.", "A learned potential (PET-OMat) gave DFT its first guess, and found no other low minimum by pushing the atoms around this vacancy."]}, "run_times": {"this_property": ["The learned potential PET-OMat, relaxations of a supercell with a vacancy (63 atoms, 1 defect position): 29 s on 16 vCPUs (AMD EPYC).", "r²SCAN relaxation in a fixed cell, 2 runs (3×3×3 k-mesh, spin-polarised): 53 s (64 atoms, 4 steps) and 67 s (63 atoms, 5 steps) on 16 vCPUs (AMD EPYC).", "r²SCAN single point, 2 runs (4 atoms, spin-polarised): 5 s (432 k-points) and 10 s (3,456 k-points) on 4 vCPUs (AMD EPYC).", "r²SCAN single point, 2 runs (63 atoms, spin-polarised): 41 s (3×3×3 k-mesh) and 2.5 min (6×6×6 k-mesh) on 16 vCPUs (AMD EPYC).", "Together these used 92 vCPU-minutes.", "Its runs, timed or not, include those on the perfect crystal, but not any shared ones behind its element's energy."]}}